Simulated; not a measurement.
{"formula": "C18H16O4S2", "space_group": "P-1", "property": "refractive index and optical absorption", "method": {"name": "r²SCAN+rVV10 by independent particles, moved to HSE06's gap, without excitons, local fields, phonons or spin–orbit coupling", "program": "dft", "known_error": "In our tests on three crystals of molecules or rare-gas atoms the refractive index was 6 to 9% too high, partly because their relaxed cells are denser than the measured ones."}, "notes": ["Local fields, which are strong in a molecule or a molecular ion, would lower the index most along its bonds, and can halve the birefringence, though they hardly changed a carbonate's.", "The onsets rest on HSE06's gap, which is too narrow in such crystals, and leave out excitons, which lower a real edge and so take back much of that error, or reverse it. In our two tests, that gap lay 0.3 and 0.4 eV above the measured edge of absorption.", "Coordinates of k are in the reciprocal axes of the conventional cell."], "caution": "Some of these results are doubtful; see the notes after them.", "structure": {"cell": {"a": 4.774, "b": 9.218, "c": 9.199, "alpha": 105.48, "beta": 100.04, "gamma": 101.23}, "sites": [["C", "2i", 0.0355, 0.3025, 0.4091], ["C", "2i", 0.0499, 0.8287, 0.5503], ["C", "2i", 0.0968, 0.9194, 0.1042], ["C", "2i", 0.1162, 0.6702, 0.1456], ["C", "2i", 0.1897, 0.1437, 0.014], ["C", "2i", 0.2775, 0.0622, 0.1246], ["C", "2i", 0.3231, 0.9251, 0.6445], ["C", "2i", 0.3545, 0.6319, 0.248], ["C", "2i", 0.4474, 0.8687, 0.759], ["H", "2i", 0.075, 0.1451, 0.5448], ["H", "2i", 0.1025, 0.3844, 0.8473], ["H", "2i", 0.1311, 0.637, 0.025], ["H", "2i", 0.233, 0.396, 0.4613], ["H", "2i", 0.3362, 0.6645, 0.3685], ["H", "2i", 0.3362, 0.507, 0.2068], ["H", "2i", 0.4305, 0.032, 0.6287], ["H", "2i", 0.4302, 0.3075, 0.7583], ["O", "2i", 0.1634, 0.8393, 0.2004], ["O", "2i", 0.3567, 0.2624, 0.012], ["S", "2i", 0.2159, 0.691, 0.7445]], "relaxed_in": "r²SCAN+rVV10", "starting_structure": "a measured one from the Crystallography Open Database"}, "values": {"refractive_index_at_long_wavelengths": 2.01, "electronic_permittivity": 4.13, "refractive_index_at_589_nm": 2.5, "refractive_index_at_589_nm_by_polarisation": {"at 48° from a": 1.7, "at 41° from c": 2.12, "at 49° from a": 3.69}, "birefringence_at_long_wavelengths": 0.755, "birefringence_at_589_nm": 1.988, "abbe_number": null, "onset_of_direct_absorption_at_1_per_μm_eV": 1.79, "onset_above_band_gap_eV": 0.16, "onset_of_direct_absorption_at_10_per_μm_eV": 2.19, "direct_absorption_at_589_nm_per_μm": 1.7, "efficiency_of_an_ideal_solar_cell_0.5_μm_thick_by_direct_absorption_percent": 18.6}, "ground_state": {"method": "r²SCAN+rVV10", "program": "dft", "energy_above_hull_meV_per_atom": 241, "magnetic_order": "none"}, "notes_on_the_results": {"notes": ["Every transition is moved up by 0.65 eV, which makes the least direct gap 1.75 eV, as in HSE06. The band gap in HSE06 is 1.63 eV, and without phonons nothing is absorbed between the two.", "The transition across r²SCAN+rVV10's least direct gap, at a point near k = (−0.33, 0.04, 0.08), is forbidden or nearly so: its Kane energy 2|p|²/m is under 0.01 eV. The first transition at that point whose mean Kane energy is 1 eV or more lies 1.71 eV higher.", "Some polarisation reaches 1 per μm at 1.77 eV, and at 3.10 eV all of them do, a spread of 1.33 eV. The first polarisation lies at 12° from c and the last at 32° from b, 83° apart. In between, the strongest absorption falls back to 0.00 per μm, at 2.00 eV.", "Up to 9 eV, the mean ε₂, smoothed by 0.1 eV, has 6 peaks, of which the lowest in energy and the most prominent are 2.8 at 2.6 eV, 4.2 at 3.3 eV, 5.1 at 4.0 eV and 2.8 at 7.3 eV.", "Light of 589 nm lies above the direct gap, so the index there is the real part of a complex one, which we haven't tested and which can change fast with the wavelength. The mean index rises by 0.2045 from 656 to 486 nm, for an Abbe number of 7.4, which doesn't count, since the crystal absorbs at or near those wavelengths.", "The mean indices, the absorption, its onsets and the efficiency are from n and k averaged over the three principal polarisations, whose permittivities are the eigenvalues of the complex tensor. The electronic permittivity is the mean of those eigenvalues in the static limit, and so needn't be the mean index squared. At 589 nm the three polarisations have indices of 1.71, 2.12 and 3.69, and coefficients 4πk/λ of 0.12, 0.01 and 4.9 per μm. The onsets that are given for single polarisations are for linear ones, which needn't be these. Where the polarisations differ much, a real film or powder can be far from their mean, depending on its grains' size and orientation.", "Sunlight (AM1.5G) offers 24.6 mA/cm² above the band gap of 1.63 eV, of which a film 500 nm thick on a mirror, with no reflection at its front, absorbs 15.3 by direct transitions. With only the radiative loss of a perfect absorber with that gap, a film's efficiency would be 18.6%.", "At photon energies where a polarisation has a negative ε₁ and an ε₂ under 0.05, it reflects light and hardly absorbs it, so its k counts as zero in the absorption, the onsets and the efficiency.", "The remaining notes are on the crystal's structure and ground state.", "Its volume ends 9% smaller than in the measured structure from which it began. The calculation leaves out thermal and zero-point expansion.", "In our tests on crystals of molecules, so narrow a gap in r²SCAN+rVV10 was typically 25 to 40% narrower than HSE06's, which may itself be too narrow."]}, "run_times": {"this_property": ["HSE06 single point with band energies (40 atoms, 48 k-points, bands at 6 k-points): 43 s on 32 vCPUs (Intel Xeon).", "r²SCAN+rVV10 single point with independent-particle optics (40 atoms, 54 k-points, 155 bands, k·p interpolation between the k-points): 78 s on 16 vCPUs (Intel Xeon).", "r²SCAN+rVV10 single point with independent-particle optics (40 atoms, 54 k-points, 1 k-point for the optics, 48 empty bands): 31 s on 16 vCPUs (Intel Xeon).", "Together these used 52 vCPU-minutes."]}}